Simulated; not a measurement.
{"formula": "Ba2ZnSbN", "space_group": "P2_1/m", "property": "effective masses", "method": {"name": "r²SCAN+rVV10 without spin–orbit coupling or phonons, as the bare bands' conductivity masses, averaged over each edge's carriers at 300 K", "program": "The DFT code and BoltzTraP2 26.3.1", "known_error": "In our tests against HSE06 with spin–orbit coupling, r²SCAN's mean masses were 8% off for the electrons of 12 semiconductors and 13% off for the holes of nine, which were mostly too light."}, "notes": ["A carrier's mass is the harmonic mean over directions.", "The distance to the next band is the least at one k-point, among the states within 0.1 eV of the edge.", "Spin–orbit coupling on its heavy atoms can change the masses markedly.", "Coordinates of k are in the reciprocal axes of the conventional cell.", "The remaining notes are on the crystal's structure and ground state.", "Without spin–orbit coupling, a narrow gap in r²SCAN+rVV10 of a compound of Sb, Te, Hg or Tl can be too wide as well as too narrow."], "structure": {"cell": {"a": 7.335, "b": 4.35, "c": 9.362, "beta": 108.84}, "sites": [["Ba", "2e", 0.1893, 0.25, 0.3709], ["Ba", "2e", 0.201, 0.25, 0.9654], ["Zn", "2e", 0.5541, 0.25, 0.7582], ["Sb", "2e", 0.6644, 0.25, 0.3005], ["N", "2e", 0.8281, 0.25, 0.831]], "relaxed_in": "r²SCAN+rVV10", "starting_structure": "a calculated one from the Alexandria database"}, "values": {"electron_mass_mₑ": 0.8, "electron_masses_by_direction_mₑ": {"at 14° from [101]": 0.51, "along b": 0.71, "along [10−1]": 2.7}, "electron_density_of_states_mass_mₑ": 2.3, "effective_density_of_conduction_states_at_300_K_per_cm3": 8.6e+19, "conduction_bottom_at": "near k = (0.38, 0.48, −0.33)", "distance_to_the_next_conduction_band_eV": 0.0, "hole_mass_mₑ": 0.28, "hole_masses_by_direction_mₑ": {"along b": 0.11, "at 4° from c": 0.84, "at 4° from the normal to the bc plane": 9.2}, "hole_density_of_states_mass_mₑ": 0.82, "effective_density_of_valence_states_at_300_K_per_cm3": 1.9e+19, "valence_top_at": "Γ", "distance_to_the_next_valence_band_eV": 0.5}, "ground_state": {"method": "r²SCAN+rVV10", "program": "dft", "energy_above_hull_meV_per_atom": 0, "magnetic_order": "none"}, "run_times": {"this_property": ["r²SCAN+rVV10 single point with band energies, 6 runs (10 atoms, 96 k-points): from 8 s (bands at 67 k-points) to 20 s (bands at 280 k-points) on 16 vCPUs (AMD EPYC), summing to 77 s.", "r²SCAN+rVV10 single point with band energies (10 atoms, 96 k-points, bands at 1 k-point): 17 s on 4 vCPUs (AMD EPYC).", "BoltzTraP2, band interpolation and Boltzmann transport (10 atoms, 4 bands, 625 irreducible k-points): 25 s on 4 vCPUs (Intel Xeon).", "Together these used 23 vCPU-minutes."]}}